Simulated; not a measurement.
{"formula": "BaLaAuTeSe2", "space_group": "Cmcm", "property": "band gap under pressure", "method": {"name": "r²SCAN+rVV10, from cells of slightly less and more volume with the shape and atoms relaxed, at 0 K", "program": "dft", "known_error": "In our tests of r²SCAN on nine mostly stiff crystals without moments, the gap's dE/d ln V was on average 1.0 eV from the measured one and its dE/dP 7 meV per GPa, though a soft crystal's error per GPa can be many times that."}, "notes": ["The slopes leave out spin–orbit coupling, which can change them.", "The remaining notes are on the crystal's structure and ground state.", "The gap in r²SCAN+rVV10 is typically 20 to 30% too narrow, by our tests."], "caution": "Some of these results are doubtful; see the notes after them.", "values": {"gap_slope_with_pressure_meV_per_GPa": 18.1, "gap_slope_with_log_volume_eV": -0.69, "least_direct_gap_slope_with_log_volume_eV": -1.07, "hydrostatic_bulk_modulus_GPa": 38.1}, "structure": {"cell": {"a": 4.371, "b": 14.642, "c": 11.563}, "sites": [["Ba", "4c", 0, 0.2272, 0.25], ["La", "4a", 0, 0, 0], ["Au", "4c", 0, 0.5272, 0.25], ["Te", "4c", 0, 0.9084, 0.25], ["Se", "8f", 0, 0.3656, 0.5664]], "relaxed_in": "r²SCAN+rVV10", "starting_structure": "a calculated one from the Open Quantum Materials Database"}, "ground_state": {"method": "r²SCAN+rVV10", "program": "dft", "energy_above_hull_meV_per_atom": 62, "band_gap_eV": 1.41, "band_gap_with_spin_orbit_eV": 1.33, "magnetic_order": "none"}, "notes_on_the_results": {"notes": ["With 2% less and more volume (steps of 0.02 in ln V), and the shape and atoms relaxed, the pressure changes by +0.80 and −0.72 GPa, which is a bulk modulus of 38.1 GPa. Each 1% of volume changes a by 0.19%, b by 0.46% and c by 0.35%.", "The r²SCAN+rVV10 gap changes by +11 meV when squeezed and by −16 meV when stretched, so dE/d ln V is −0.69 eV and dE/dP is 18.1 meV per GPa.", "The least direct gap changes by +20 meV when squeezed and by −23 meV when stretched, so its dE/d ln V is −1.07 eV and its dE/dP is 28.2 meV per GPa.", "In this method a strain lowers the structure's energy, so it is mechanically unstable, and these results are for it with its symmetry kept.", "A slope of under 1 eV in the volume is within the method's error, so even its sign is unsure."]}, "run_times": {"this_property": ["r²SCAN+rVV10 relaxation in a fixed cell, 6 runs (12 atoms, 120 k-points): from 14 s (3 steps) to 24 s (5 steps) on 16 vCPUs (AMD EPYC), summing to 1.8 min.", "r²SCAN+rVV10 single point with band energies, 3 runs (12 atoms, 24 k-points, bands at 56 k-points): 11 to 12 s each on 16 vCPUs (AMD EPYC), summing to 34 s.", "Together these used 38 vCPU-minutes."]}}